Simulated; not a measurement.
{"material": "amorphous Hf₀.₇Nb₀.₃O₁.₈₄N₀.₂ on InGaAs₂", "family": "amorphous insulators on silicon, germanium and other cubic channels", "design": {"channel": "InGaAs2", "host": "Hf", "guest": "Nb", "share": 0.3, "nitrogen": 0.1}, "what": "one periodic stack of amorphous Hf₀.₇Nb₀.₃O₁.₈₄N₀.₂ and InGaAs₂(001), with two interfaces", "formula": "Ga24Hf32In24Nb14As40N10O96", "method": "A stack is periodic, with two abrupt interfaces on InGaAs₂(001), and has no native oxide, interlayer, hydrogen or fixed charge. Both of the channel's faces end in Ga and In. The insulator has just enough extra anions to take the electrons of the faces' cut bonds. The channel is an unstrained, ordered cell of eight atoms, and not a random alloy. The insulator was melted and quenched between the faces by the learned potential PET-MAD, with every mass set to 25 u, under restraints that keep the channel whole, its back bonds free of anions, the anions apart and the film unpolarised. Then r²SCAN relaxed it for up to about eight steps at one k-point, with the channel's inner planes held, and lined up the two sides by the potentials at their atoms. The insulator's edges are medians over 6 cells of the glass alone, which PET-MAD quenched and r²SCAN relaxed. They are from PBE0 with 1/ε∞ of exact exchange, in one snapshot of PET-MAD's zero-point and 300 K vibrations. The channel's edges are HSE06's at r²SCAN's lattice, with the valence edge raised as spin–orbit coupling raises r²SCAN's. The code is our DFT code, but for the channel's lattice and spin–orbit shift and the glass's ε∞, which are VASP's.", "check_against_measurements": {"summary": "This method failed its check, against internal photoemission from one group on 12 channels and photoemission from seven groups on silicon. Between channels, a change in the insulator's conduction edge over the channel's valence edge was 0.68 eV off (root mean square), where 0.5 was allowed and predicting no change gives 0.70. A change of insulator was 0.69 eV off for electrons, against 0.64, and 0.87 for holes, against 0.92. Without silica, both were about twice as far off as predicting no change. Against internal photoemission, the conduction edges of insulators other than silica lay 0.5 eV too low on silicon, on average, and 0.5 eV too high on germanium. Barriers for holes were 0.7 eV too high on average, and Al₂O₃'s and HfO₂'s on silicon 0.9 to 2.3 eV too high. Nine of the alloy channels weren't compared, SiGe among them. The channel's gap, which the barrier for electrons subtracts, is unchecked, as are the density, the permittivity and the bonds.", "properties": {}}, "caveats": ["The potential feels no long-range field, and it sets where the ions near the interface end up, and so the interface's dipole. Melting eight pairs again in r²SCAN moved their mean barriers by up to 0.7 eV, and the standard errors leave that out.", "A stack has a gap if r²SCAN gives it over 0.3 eV at its one k-point. The others are averaged in, and the mean is unsound if they are the majority.", "By our own rule, a cell is partly crystallised if its cations' strongest Bragg peak is over half a perfect crystal's. Glassy ones have 0.15 to 0.4 of it, and some lie between.", "The hybrid's gaps of these glasses can miss those of real films by about 2 eV either way. Silica's is 9.9 eV against a measured 8.9 (Afanas'ev and Stesmans, 2000)."], "against_photoemission": "This very pair wasn't compared. In the check's HfO₂ on InGaAs₂, the insulator's conduction edge over the channel's valence edge is within 0.1 eV of one group's measured value, and the barrier for holes is 0.55 eV above what follows from that group's gap of the insulator. Nitrogen moves the valence edge, and this design may miss by another amount.", "this_stack": {"electron_barrier_ev": 2.262, "hole_barrier_ev": 1.962, "r2scan_gap_at_one_k_point_ev": 1.479}, "mean_of_all_stacks": {"electron_barrier_ev": 1.902, "hole_barrier_ev": 2.322, "percent_with_a_gap": 100.0}, "partly_crystallised": false, "strongest_bragg_peak_of_the_cations": 0.348, "mean_atom_of_the_channel_faces": {"bonds_to_insulator_anions": 2.125, "bonds_to_insulator_cations": 0.0, "bonds_along_the_face": 0.0, "share_with_under_four_bonds": 0.0}, "largest_force_left_ev_angstrom": 0.054, "quench_ps": 13.8, "structure_from_learned_potential": {"lattice_angstrom": [[11.782, 0.0, 0.0], [0.0, 11.782, 0.0], [0.0, 0.0, 33.278]], "sites_fractional": [["Ga", 0.002, 0.0104, 0.4361], ["In", 0.2232, 0.2332, 0.4377], ["Ga", 0.0005, 0.5085, 0.4382], ["In", 0.2, 0.71, 0.4421], ["Ga", 0.5115, 0.0112, 0.4471], ["In", 0.7209, 0.235, 0.44], ["Ga", 0.4937, 0.5121, 0.4464], ["In", 0.8017, 0.7963, 0.4384], ["As", 0.1086, 0.375, 0.3953], ["As", 0.3858, 0.124, 0.4008], ["As", 0.1154, 0.8732, 0.3968], ["As", 0.3785, 0.6323, 0.4021], ["As", 0.6038, 0.3822, 0.4006], ["As", 0.8768, 0.1328, 0.3968], ["As", 0.6198, 0.8796, 0.4023], ["As", 0.8891, 0.6359, 0.395], ["Ga", 0.998, 0.2504, 0.3522], ["In", 0.2527, 0.9999, 0.3542], ["Ga", 0.0026, 0.7544, 0.3511], ["In", 0.253, 0.5009, 0.3546], ["Ga", 0.4966, 0.2514, 0.3548], ["In", 0.7473, 0.9989, 0.3534], ["Ga", 0.5018, 0.7519, 0.3562], ["In", 0.7484, 0.5021, 0.3554], ["As", 0.1151, 0.125, 0.3098], ["As", 0.385, 0.375, 0.3098], ["As", 0.1151, 0.625, 0.3098], ["As", 0.385, 0.875, 0.3098], ["As", 0.6151, 0.125, 0.3098], ["As", 0.885, 0.375, 0.3098], ["As", 0.6151, 0.625, 0.3098], ["As", 0.885, 0.875, 0.3098], ["Ga", 0.0, 0.0, 0.2655], ["In", 0.25, 0.25, 0.2655], ["Ga", 0.0, 0.5, 0.2655], ["In", 0.25, 0.75, 0.2655], ["Ga", 0.5, 0.0, 0.2655], ["In", 0.75, 0.25, 0.2655], ["Ga", 0.5, 0.5, 0.2655], ["In", 0.75, 0.75, 0.2655], ["As", 0.1151, 0.375, 0.2213], ["As", 0.385, 0.125, 0.2213], ["As", 0.1151, 0.875, 0.2213], ["As", 0.385, 0.625, 0.2213], ["As", 0.6151, 0.375, 0.2213], ["As", 0.885, 0.125, 0.2213], ["As", 0.6151, 0.875, 0.2213], ["As", 0.885, 0.625, 0.2213], ["Ga", 0.0, 0.25, 0.177], ["In", 0.25, 0.0, 0.177], ["Ga", 0.0, 0.75, 0.177], ["In", 0.25, 0.5, 0.177], ["Ga", 0.5, 0.25, 0.177], ["In", 0.75, 0.0, 0.177], ["Ga", 0.5, 0.75, 0.177], ["In", 0.75, 0.5, 0.177], ["As", 0.1151, 0.125, 0.1328], ["As", 0.385, 0.375, 0.1328], ["As", 0.1151, 0.625, 0.1328], ["As", 0.385, 0.875, 0.1328], ["As", 0.6151, 0.125, 0.1328], ["As", 0.885, 0.375, 0.1328], ["As", 0.6151, 0.625, 0.1328], ["As", 0.885, 0.875, 0.1328], ["Ga", 0.0023, 0.9945, 0.0913], ["In", 0.2643, 0.241, 0.089], ["Ga", 0.0022, 0.4984, 0.0892], ["In", 0.2576, 0.7417, 0.0887], ["Ga", 0.5063, 0.9943, 0.0875], ["In", 0.7538, 0.2494, 0.0895], ["Ga", 0.4995, 0.4989, 0.0873], ["In", 0.7505, 0.7491, 0.0848], ["As", 0.1228, 0.3674, 0.0493], ["As", 0.3998, 0.1217, 0.0417], ["As", 0.1234, 0.8769, 0.0487], ["As", 0.3742, 0.6106, 0.0404], ["As", 0.6313, 0.3822, 0.0441], ["As", 0.8816, 0.1107, 0.0498], ["As", 0.6183, 0.881, 0.0378], ["As", 0.8966, 0.6232, 0.0411], ["Ga", 0.0207, 0.2154, 0.0131], ["In", 0.2549, 0.995, 0.0024], ["Ga", 0.9928, 0.7803, 0.004], ["In", 0.1993, 0.5071, 0.9957], ["Ga", 0.5409, 0.2365, 0.0032], ["In", 0.7632, 0.0169, 0.9921], ["Ga", 0.4684, 0.7657, 0.0041], ["In", 0.7594, 0.5049, 0.9953], ["O", 0.0335, 0.857, 0.8254], ["O", 0.8398, 0.9039, 0.6568], ["O", 0.0786, 0.5187, 0.9466], ["O", 0.6253, 0.2639, 0.8094], ["O", 0.1695, 0.8072, 0.7381], ["N", 0.076, 0.4234, 0.6141], ["N", 0.0128, 0.5741, 0.7759], ["O", 0.2604, 0.2469, 0.9309], ["O", 0.0352, 0.2299, 0.906], ["O", 0.5785, 0.7282, 0.545], ["Hf", 0.1015, 0.7325, 0.7872], ["Hf", 0.7699, 0.4487, 0.88], ["O", 0.9282, 0.7798, 0.7699], ["O", 0.536, 0.036, 0.9033], ["Nb", 0.3733, 0.3551, 0.9253], ["O", 0.2288, 0.0964, 0.8642], ["N", 0.0025, 0.3144, 0.5304], ["O", 0.8605, 0.6587, 0.7102], ["Hf", 0.8617, 0.9278, 0.5284], ["Hf", 0.9721, 0.829, 0.6148], ["Hf", 0.6069, 0.6612, 0.8297], ["O", 0.2706, 0.6849, 0.8019], ["O", 0.0392, 0.0001, 0.895], ["O", 0.5677, 0.9252, 0.6073], ["O", 0.6785, 0.6043, 0.8857], ["O", 0.8339, 0.2282, 0.7643], ["O", 0.762, 0.4758, 0.7472], ["O", 0.3681, 0.3112, 0.5694], ["Hf", 0.0336, 0.4603, 0.8227], ["N", 0.84, 0.4119, 0.8221], ["O", 0.7255, 0.9199, 0.8036], ["Hf", 0.198, 0.785, 0.6739], ["Hf", 0.4168, 0.9436, 0.6496], ["O", 0.9162, 0.2326, 0.6371], ["O", 0.8368, 0.3543, 0.5817], ["Hf", 0.6013, 0.198, 0.9153], ["N", 0.4882, 0.1283, 0.6537], ["O", 0.0349, 0.7681, 0.9479], ["O", 0.0962, 0.1199, 0.4619], ["Nb", 0.3075, 0.3976, 0.5281], ["O", 0.8422, 0.2979, 0.8976], ["O", 0.5306, 0.8963, 0.692], ["O", 0.2114, 0.8014, 0.4943], ["O", 0.0201, 0.7982, 0.6748], ["O", 0.7481, 0.5246, 0.538], ["O", 0.1219, 0.0648, 0.7724], ["Hf", 0.6489, 0.1311, 0.5295], ["Nb", 0.2645, 0.9816, 0.7477], ["O", 0.103, 0.6407, 0.846], ["O", 0.4014, 0.8924, 0.7574], ["Hf", 0.8575, 0.8231, 0.8262], ["O", 0.4898, 0.7627, 0.9406], ["O", 0.8857, 0.445, 0.4669], ["O", 0.2363, 0.5156, 0.554], ["O", 0.7457, 0.2618, 0.503], ["O", 0.0052, 0.674, 0.5952], ["O", 0.3966, 0.4579, 0.8768], ["O", 0.0143, 0.9203, 0.5633], ["O", 0.6542, 0.3067, 0.6594], ["O", 0.9113, 0.9151, 0.4673], ["Nb", 0.7284, 0.9587, 0.616], ["Hf", 0.331, 0.8204, 0.9243], ["O", 0.1991, 0.0409, 0.532], ["N", 0.7425, 0.0996, 0.6601], ["O", 0.6268, 0.8083, 0.8675], ["Hf", 0.9109, 0.8886, 0.9242], ["O", 0.4515, 0.2282, 0.88], ["N", 0.4382, 0.9289, 0.4876], ["O", 0.0466, 0.3126, 0.7886], ["O", 0.117, 0.1178, 0.983], ["O", 0.5466, 0.7741, 0.7873], ["O", 0.1, 0.1755, 0.5795], ["O", 0.6291, 0.3561, 0.8866], ["O", 0.3558, 0.7948, 0.6508], ["O", 0.7157, 0.1319, 0.8733], ["O", 0.8578, 0.0563, 0.9373], ["Nb", 0.5886, 0.8951, 0.7432], ["Hf", 0.7463, 0.2418, 0.6162], ["Hf", 0.4432, 0.1733, 0.5953], ["O", 0.2217, 0.2862, 0.5], ["O", 0.7652, 0.0903, 0.5809], ["Hf", 0.0453, 0.6459, 0.9036], ["O", 0.5993, 0.0565, 0.7419], ["O", 0.9226, 0.0005, 0.7272], ["O", 0.6619, 0.6369, 0.9697], ["Hf", 0.3845, 0.8099, 0.8119], ["Nb", 0.6078, 0.1734, 0.687], ["O", 0.8244, 0.4797, 0.9383], ["N", 0.4961, 0.3018, 0.9546], ["Nb", 0.9944, 0.182, 0.766], ["O", 0.7396, 0.8433, 0.9357], ["Nb", 0.9992, 0.3075, 0.5939], ["O", 0.027, 0.0213, 0.6364], ["O", 0.9643, 0.4977, 0.8797], ["O", 0.8311, 0.9489, 0.8693], ["O", 0.3485, 0.11, 0.7525], ["Nb", 0.7465, 0.3503, 0.7836], ["O", 0.6032, 0.2384, 0.5793], ["O", 0.2709, 0.9624, 0.6911], ["O", 0.3205, 0.4763, 0.9539], ["O", 0.9399, 0.3173, 0.9835], ["O", 0.8945, 0.8893, 0.9862], ["O", 0.0132, 0.198, 0.7116], ["Hf", 0.9213, 0.0894, 0.6751], ["Hf", 0.8437, 0.3885, 0.5197], ["O", 0.317, 0.0507, 0.6092], ["O", 0.721, 0.8327, 0.7271], ["Hf", 0.6571, 0.9771, 0.8542], ["Hf", 0.107, 0.0097, 0.8325], ["Hf", 0.1368, 0.5775, 0.6028], ["O", 0.4386, 0.6679, 0.8469], ["O", 0.3782, 0.8852, 0.8697], ["Hf", 0.2792, 0.5845, 0.854], ["N", 0.8091, 0.8566, 0.5841], ["O", 0.4136, 0.4492, 0.4904], ["Hf", 0.3985, 0.0627, 0.8685], ["Hf", 0.4968, 0.1782, 0.7751], ["O", 0.6083, 0.5996, 0.4697], ["O", 0.3332, 0.8316, 0.9858], ["O", 0.9678, 0.1128, 0.8267], ["O", 0.597, 0.1303, 0.4687], ["O", 0.9361, 0.0878, 0.5191], ["Nb", 0.0674, 0.1708, 0.5196], ["Nb", 0.2968, 0.916, 0.5147], ["O", 0.3645, 0.8639, 0.5602], ["O", 0.1567, 0.8504, 0.6178], ["O", 0.1933, 0.6268, 0.6543], ["O", 0.2698, 0.9826, 0.9348], ["N", 0.6859, 0.9647, 0.5213], ["Hf", 0.8908, 0.8385, 0.7124], ["O", 0.5054, 0.0408, 0.8222], ["O", 0.9113, 0.7466, 0.8831], ["O", 0.1935, 0.4459, 0.8401], ["Hf", 0.1531, 0.1165, 0.9232], ["O", 0.4055, 0.2943, 0.8024], ["Hf", 0.8898, 0.1333, 0.8842], ["Hf", 0.5064, 0.3692, 0.8402], ["Hf", 0.9707, 0.3785, 0.9314], ["O", 0.5642, 0.2692, 0.7319], ["O", 0.7744, 0.6736, 0.8082], ["Nb", 0.6834, 0.65, 0.5152], ["Nb", 0.8583, 0.6027, 0.7601], ["Hf", 0.1508, 0.0071, 0.5941], ["O", 0.6481, 0.1472, 0.9728], ["O", 0.2444, 0.9188, 0.8068], ["O", 0.1145, 0.5766, 0.4643], ["O", 0.4919, 0.0755, 0.5493], ["O", 0.7975, 0.7544, 0.5014], ["O", 0.235, 0.6884, 0.904], ["Hf", 0.5367, 0.897, 0.5432], ["O", 0.602, 0.4945, 0.8162], ["Nb", 0.6443, 0.7256, 0.9247]]}, "structure_after_r2scan": {"lattice_angstrom": [[11.782, 0.0, 0.0], [0.0, 11.782, 0.0], [0.0, 0.0, 33.278]], "sites_fractional": [["Ga", 0.9976, 0.007, 0.4365], ["In", 0.2181, 0.2291, 0.4385], ["Ga", 0.9979, 0.5049, 0.4396], ["In", 0.1978, 0.7057, 0.4418], ["Ga", 0.5067, 0.0076, 0.4473], ["In", 0.7164, 0.2296, 0.4407], ["Ga", 0.4899, 0.5067, 0.4464], ["In", 0.7969, 0.7929, 0.4383], ["As", 0.1054, 0.3718, 0.3956], ["As", 0.3828, 0.124, 0.4012], ["As", 0.1127, 0.8706, 0.397], ["As", 0.3777, 0.631, 0.4021], ["As", 0.6017, 0.3779, 0.4006], ["As", 0.8745, 0.1322, 0.3971], ["As", 0.6163, 0.8763, 0.4022], ["As", 0.8876, 0.6336, 0.3955], ["Ga", 0.9961, 0.2485, 0.3522], ["In", 0.2509, 0.9982, 0.3548], ["Ga", 0.0007, 0.7525, 0.3513], ["In", 0.2511, 0.4988, 0.3554], ["Ga", 0.495, 0.2495, 0.3547], ["In", 0.7458, 0.9971, 0.3539], ["Ga", 0.5005, 0.75, 0.356], ["In", 0.7467, 0.4999, 0.3561], ["As", 0.1151, 0.125, 0.3098], ["As", 0.385, 0.375, 0.3098], ["As", 0.1151, 0.625, 0.3098], ["As", 0.385, 0.875, 0.3098], ["As", 0.6151, 0.125, 0.3098], ["As", 0.885, 0.375, 0.3098], ["As", 0.6151, 0.625, 0.3098], ["As", 0.885, 0.875, 0.3098], ["Ga", 0.0, 0.0, 0.2655], ["In", 0.25, 0.25, 0.2655], ["Ga", 0.0, 0.5, 0.2655], ["In", 0.25, 0.75, 0.2655], ["Ga", 0.5, 0.0, 0.2655], ["In", 0.75, 0.25, 0.2655], ["Ga", 0.5, 0.5, 0.2655], ["In", 0.75, 0.75, 0.2655], ["As", 0.1151, 0.375, 0.2213], ["As", 0.385, 0.125, 0.2213], ["As", 0.1151, 0.875, 0.2213], ["As", 0.385, 0.625, 0.2213], ["As", 0.6151, 0.375, 0.2213], ["As", 0.885, 0.125, 0.2213], ["As", 0.6151, 0.875, 0.2213], ["As", 0.885, 0.625, 0.2213], ["Ga", 0.0, 0.25, 0.177], ["In", 0.25, 0.0, 0.177], ["Ga", 0.0, 0.75, 0.177], ["In", 0.25, 0.5, 0.177], ["Ga", 0.5, 0.25, 0.177], ["In", 0.75, 0.0, 0.177], ["Ga", 0.5, 0.75, 0.177], ["In", 0.75, 0.5, 0.177], ["As", 0.1151, 0.125, 0.1328], ["As", 0.385, 0.375, 0.1328], ["As", 0.1151, 0.625, 0.1328], ["As", 0.385, 0.875, 0.1328], ["As", 0.6151, 0.125, 0.1328], ["As", 0.885, 0.375, 0.1328], ["As", 0.6151, 0.625, 0.1328], ["As", 0.885, 0.875, 0.1328], ["Ga", 0.0025, 0.994, 0.0906], ["In", 0.2629, 0.2429, 0.0887], ["Ga", 0.0038, 0.4963, 0.089], ["In", 0.2562, 0.7434, 0.0882], ["Ga", 0.5063, 0.9934, 0.0876], ["In", 0.7539, 0.2496, 0.0891], ["Ga", 0.4986, 0.4993, 0.0869], ["In", 0.7515, 0.7481, 0.0847], ["As", 0.1205, 0.3653, 0.048], ["As", 0.4, 0.1222, 0.0426], ["As", 0.1252, 0.88, 0.0471], ["As", 0.3702, 0.6089, 0.0396], ["As", 0.63, 0.3828, 0.0438], ["As", 0.8783, 0.107, 0.0494], ["As", 0.6178, 0.8788, 0.0382], ["As", 0.8999, 0.6232, 0.0414], ["Ga", 0.0189, 0.2096, 0.0124], ["In", 0.2584, 0.0001, 0.0005], ["Ga", 0.9938, 0.7811, 0.003], ["In", 0.1938, 0.5085, 0.9942], ["Ga", 0.5399, 0.2349, 0.0037], ["In", 0.759, 0.0116, 0.9911], ["Ga", 0.4663, 0.7658, 0.0049], ["In", 0.7635, 0.5029, 0.9961], ["O", 0.0123, 0.8551, 0.8268], ["O", 0.832, 0.8971, 0.6578], ["O", 0.0742, 0.5136, 0.9455], ["O", 0.6145, 0.2552, 0.8078], ["O", 0.1628, 0.7956, 0.7386], ["N", 0.0679, 0.4147, 0.6148], ["N", 0.0077, 0.5693, 0.7823], ["O", 0.2533, 0.2442, 0.9291], ["O", 0.0298, 0.2268, 0.903], ["O", 0.5737, 0.7211, 0.5431], ["Hf", 0.0978, 0.7332, 0.7916], ["Hf", 0.763, 0.4423, 0.8812], ["O", 0.9194, 0.7725, 0.7708], ["O", 0.535, 0.0293, 0.905], ["Nb", 0.3694, 0.3498, 0.9252], ["O", 0.2216, 0.0882, 0.8622], ["N", 0.9952, 0.3066, 0.5314], ["O", 0.8622, 0.6497, 0.711], ["Hf", 0.8569, 0.9191, 0.5285], ["Hf", 0.966, 0.8226, 0.6157], ["Hf", 0.5999, 0.6511, 0.831], ["O", 0.2644, 0.6686, 0.8031], ["O", 0.0332, 0.9946, 0.8952], ["O", 0.5596, 0.9122, 0.6072], ["O", 0.6711, 0.5964, 0.8869], ["O", 0.824, 0.2203, 0.7626], ["O", 0.7597, 0.4699, 0.7496], ["O", 0.3619, 0.3046, 0.5684], ["Hf", 0.022, 0.4369, 0.8215], ["N", 0.8336, 0.3909, 0.8244], ["O", 0.7121, 0.9174, 0.8028], ["Hf", 0.1918, 0.7739, 0.6741], ["Hf", 0.4123, 0.9323, 0.6492], ["O", 0.9069, 0.2231, 0.6383], ["O", 0.8292, 0.3472, 0.5826], ["Hf", 0.5999, 0.1937, 0.916], ["N", 0.4822, 0.1193, 0.6529], ["O", 0.0286, 0.7635, 0.9469], ["O", 0.0919, 0.1156, 0.4619], ["Nb", 0.3017, 0.3938, 0.5277], ["O", 0.8314, 0.2908, 0.9016], ["O", 0.5201, 0.8908, 0.6941], ["O", 0.2052, 0.797, 0.4938], ["O", 0.0141, 0.7926, 0.6756], ["O", 0.7411, 0.5197, 0.539], ["O", 0.1113, 0.0505, 0.7722], ["Hf", 0.6432, 0.1261, 0.5304], ["Nb", 0.2521, 0.9663, 0.7476], ["O", 0.1074, 0.6654, 0.8532], ["O", 0.3915, 0.8842, 0.7596], ["Hf", 0.8407, 0.8177, 0.8265], ["O", 0.4937, 0.7573, 0.942], ["O", 0.8832, 0.4445, 0.4689], ["O", 0.2305, 0.5104, 0.5542], ["O", 0.7398, 0.2583, 0.5034], ["O", 0.9984, 0.6672, 0.5957], ["O", 0.3891, 0.449, 0.8764], ["O", 0.0093, 0.9118, 0.5632], ["O", 0.6474, 0.2975, 0.662], ["O", 0.9048, 0.9118, 0.4664], ["Nb", 0.7202, 0.9538, 0.6156], ["Hf", 0.3381, 0.8169, 0.9243], ["O", 0.1937, 0.0344, 0.5322], ["N", 0.7331, 0.0886, 0.6604], ["O", 0.634, 0.8004, 0.867], ["Hf", 0.905, 0.8869, 0.9236], ["O", 0.449, 0.2218, 0.8809], ["N", 0.4323, 0.9239, 0.4869], ["O", 0.04, 0.2964, 0.7865], ["O", 0.1144, 0.1127, 0.9811], ["O", 0.5387, 0.7652, 0.7885], ["O", 0.0911, 0.167, 0.5801], ["O", 0.622, 0.3513, 0.8871], ["O", 0.3506, 0.7842, 0.652], ["O", 0.7081, 0.1299, 0.8715], ["O", 0.8531, 0.055, 0.9368], ["Nb", 0.5821, 0.8868, 0.7451], ["Hf", 0.7372, 0.2361, 0.6177], ["Hf", 0.4354, 0.1664, 0.5948], ["O", 0.2143, 0.283, 0.5], ["O", 0.7571, 0.0869, 0.5815], ["Hf", 0.0251, 0.6398, 0.9031], ["O", 0.5898, 0.0488, 0.7433], ["O", 0.9133, 0.9935, 0.7284], ["O", 0.6747, 0.6393, 0.9698], ["Hf", 0.3747, 0.7975, 0.8124], ["Nb", 0.5962, 0.1631, 0.688], ["O", 0.8249, 0.4782, 0.9386], ["N", 0.4913, 0.2945, 0.955], ["Nb", 0.9826, 0.1658, 0.7639], ["O", 0.7315, 0.8521, 0.9371], ["Nb", 0.9903, 0.2984, 0.5952], ["O", 0.0182, 0.0114, 0.6359], ["O", 0.9536, 0.4916, 0.8782], ["O", 0.8221, 0.947, 0.8691], ["O", 0.3335, 0.0968, 0.7542], ["Nb", 0.7386, 0.3418, 0.7844], ["O", 0.5956, 0.2326, 0.5803], ["O", 0.2626, 0.9527, 0.6916], ["O", 0.3181, 0.4683, 0.955], ["O", 0.9398, 0.3127, 0.9829], ["O", 0.894, 0.8889, 0.9859], ["O", 0.0075, 0.1858, 0.7106], ["Hf", 0.9114, 0.0776, 0.6746], ["Hf", 0.8376, 0.3838, 0.5209], ["O", 0.3112, 0.0422, 0.6094], ["O", 0.7124, 0.8227, 0.7276], ["Hf", 0.6471, 0.9749, 0.8548], ["Hf", 0.096, 0.0015, 0.8323], ["Hf", 0.1284, 0.5682, 0.6028], ["O", 0.4344, 0.6597, 0.8482], ["O", 0.3768, 0.8786, 0.8685], ["Hf", 0.2729, 0.5814, 0.858], ["N", 0.8043, 0.8513, 0.5853], ["O", 0.4083, 0.4438, 0.4897], ["Hf", 0.3903, 0.0576, 0.8727], ["Hf", 0.4801, 0.1686, 0.7756], ["O", 0.6077, 0.5926, 0.4684], ["O", 0.3364, 0.8385, 0.9856], ["O", 0.9585, 0.1052, 0.8264], ["O", 0.5935, 0.1247, 0.469], ["O", 0.9297, 0.0798, 0.5187], ["Nb", 0.0607, 0.1643, 0.5202], ["Nb", 0.2917, 0.9103, 0.5146], ["O", 0.3594, 0.857, 0.56], ["O", 0.1513, 0.8436, 0.6186], ["O", 0.1851, 0.6172, 0.6541], ["O", 0.2805, 0.9892, 0.9315], ["N", 0.6811, 0.9592, 0.5227], ["Hf", 0.8833, 0.8293, 0.7127], ["O", 0.4944, 0.038, 0.8247], ["O", 0.8907, 0.7402, 0.8848], ["O", 0.1727, 0.45, 0.8459], ["Hf", 0.1472, 0.1135, 0.9211], ["O", 0.3942, 0.2875, 0.8035], ["Hf", 0.8805, 0.13, 0.8834], ["Hf", 0.5001, 0.36, 0.84], ["Hf", 0.9682, 0.3728, 0.9307], ["O", 0.5394, 0.2579, 0.7307], ["O", 0.7648, 0.6652, 0.8079], ["Nb", 0.6806, 0.6433, 0.5142], ["Nb", 0.8565, 0.5973, 0.7616], ["Hf", 0.1446, 0.9988, 0.5941], ["O", 0.6472, 0.146, 0.9738], ["O", 0.2215, 0.8913, 0.807], ["O", 0.1168, 0.5694, 0.464], ["O", 0.4871, 0.068, 0.5496], ["O", 0.7957, 0.7487, 0.5011], ["O", 0.2532, 0.6808, 0.9091], ["Hf", 0.5318, 0.8885, 0.5431], ["O", 0.5995, 0.4845, 0.8167], ["Nb", 0.6474, 0.725, 0.9253]]}, "definitions": "The barrier for holes is the channel's valence edge less the insulator's, and that for electrons is the insulator's conduction edge less the channel's. By our own rule, the glass's valence edge passes over one filled level for every 20 anions, which in oxides usually puts it 0.2 to 0.7 eV under the highest, and with nitrogen can put it further. Its conduction edge passes over up to as many empty levels that are spread over fewer than ten atoms.", "run_times": ["r²SCAN and HSE06 on the channel's crystal in our DFT code (8 atoms): 279 s on 16 vCPUs (AMD EPYC).", "melt, quench and vibrations of the glass with PET-MAD, 6 runs (101 atoms): 1,010 to 2,439 s each on 4 vCPUs (AMD EPYC, Intel Xeon).", "r²SCAN relaxation of the glass in our DFT code, 6 runs (101 atoms): 142 to 716 s each on 16 vCPUs (AMD EPYC, Intel Xeon).", "levels of the glass in our DFT code, once with HSE06 and twice with dielectric-dependent PBE0, 6 runs (101 atoms): 367 to 940 s each on 16 vCPUs (AMD EPYC, Intel Xeon).", "melt and quench of the insulator on the channel with PET-MAD, 10 runs (240 atoms): 1,214 to 1,780 s each on 16 vCPUs (AMD EPYC).", "r²SCAN relaxation of the stack in our DFT code, 10 runs (240 atoms): 435 to 1,199 s each on 16 vCPUs (Intel Xeon)."]}